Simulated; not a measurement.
{"formula": "EuSi(PO4)2", "space_group": "C2/m", "property": "magnetic ground state among collinear orders", "method": {"name": "r²SCAN", "program": "dft", "known_error": "On compounds whose moments are Eu's in our tests, it told rightly whether a magnet has a net moment or is an antiferromagnet in 40 of 65, gave a net moment to 25 of the 51 antiferromagnets, and gave moments to all 6 that have no magnetic order. Its competing phases and elements may have used any of our builds. Put on one zero, their energies agreed within 0.13 meV per atom in nine of ten, but about one magnetic run in fifty ended in another state."}, "notes": ["The moments are spins alone, and a site's is that within a sphere whose radius is about 0.4 of its atom's shortest bond.", "r²SCAN can make the volume of a compound of divalent Eu 5% too small.", "r²SCAN puts europium's filled 4f states too high, so the real gap may be much wider than r²SCAN's."], "caution": "Some of these results are doubtful; see the notes after them.", "structure": {"cell": {"a": 7.776, "b": 4.972, "c": 7.269, "beta": 94.3}, "sites": [["Eu", "2a", 0, 0, 0], ["Si", "2c", 0, 0, 0.5], ["P", "4i", 0.3655, 0, 0.7017], ["O", "4i", 0.2199, 0, 0.5504], ["O", "4i", 0.314, 0, 0.8977], ["O", "8j", 0.0212, 0.2471, 0.324]], "relaxed_in": "r²SCAN", "starting_structure": "a calculated one from the Open Quantum Materials Database"}, "values": {"magnetic_order": "ferromagnetic", "kind_of_order_is_decided_in_this_method": false, "net_moment_μB_per_formula_unit": 7.0, "magnetisation_T": 0.58, "site_moments_μB": {"Eu": 6.83}, "list_of_orders": [{"order": "parallel spins", "energy_meV_per_magnetic_atom": 0}, {"order": "spins opposed in none of the Eu–Eu pairs at 4.61 Å and all at 7.27 Å", "energy_meV_per_magnetic_atom": 0.0}, {"order": "spins opposed in half of the Eu–Eu pairs at 4.61 Å and none at 7.27 Å", "energy_meV_per_magnetic_atom": 0.4}, {"order": "spins opposed in all of the Eu–Eu pairs at 4.61 Å and none at 7.27 Å", "energy_meV_per_magnetic_atom": 0.4}]}, "ground_state": {"method": "r²SCAN", "program": "dft", "energy_above_hull_meV_per_atom": 32}, "notes_on_the_results": {"notes": ["By their coarse meshes of k-points, the list's energies can be several meV off.", "The lowest orders that were compared lie within 1 meV per magnetic atom of each other, so in this method the crystal would order only below about 10 K, if at all, unless other pairs of spins couple more strongly.", "Going by its formulas, the lowest mixture of competing phases holds more trivalent Eu than the crystal does. r²SCAN binds that ion too weakly, and so puts the crystal too low against that mixture.", "The magnetic order is undecided, since the lowest states are too close to rank with confidence. One of them has opposed spins and no net moment, and the values are for another.", "This is the lowest state found from six collinear starts. The list's distances and energies, per Eu, are from rougher runs with fewer k-points, on the structure relaxed from parallel spins. With the full k-points, and relaxed only where that promised a gain, the best other state lies within 0.1 meV per Eu of it. The gap depends on the order: in r²SCAN and on the same k-points, another state, with opposed spins and no net moment, has a gap that is 0.11 eV wider. The list leaves out further states, from +0.4 up."]}}